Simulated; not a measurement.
{"formula": "Cr3Mn2Ga2", "space_group": "R-3m", "property": "relaxed structure and formation energy", "method": {"name": "r²SCAN", "program": "dft", "known_error": "On magnetic metals in our tests, it missed measured formation enthalpies by 0.08 eV per atom and volumes by 2% on average. Its competing phases and elements may have used any of our builds. Put on one zero, their energies agreed within 0.13 meV per atom in nine of ten, but about one magnetic run in fifty ended in another state."}, "notes": ["A learned potential took the relaxation's first steps, and DFT finished it. No distortion of lower symmetry was looked for, except any that an order of spins or orbitals brings, so the crystal may be unstable against one.", "The hull is built from a list of measured and predicted phases of these elements, in the same method. Most of those were relaxed by a learned potential and then loosely by DFT, which in a few left the potential's cell as it was.", "In our tests the cohesive energies of 22 transition metals missed by 0.4 eV per atom on average, and a compound carries its elements' errors in proportion.", "The states at the Fermi level are averaged over about 0.1 eV.", "A label such as Cr1 counts that element's sites, in the structure's order.", "Our list of phases has no other structure of this formula, so none was compared.", "r²SCAN puts the magnetic metals Cr, Fe and Co too low in energy beside many of their compounds, so one that has been made can seem unstable, most of all where that element is among its competing phases. In our tests, the formation energies of CoSb, Co₂P, Zr₂Co, HfCo₂, FeGe, FeSi and Cr₃Si lay about 0.1 to 0.2 eV per atom above measured ones, but those of Pt's alloys with Cr or Fe (CrPt₃, FePt, FePt₃ and Fe₃Pt) lay about as far below.", "r²SCAN can give a metal moments that are too large, or that the real one lacks, and can choose the wrong order.", "r²SCAN's large moments on Cr made several metals' volumes over 5% too large in our tests."], "values": {"formation_energy_eV_per_atom": -0.091, "energy_above_hull_meV_per_atom": 44, "cohesive_energy_eV_per_atom": 3.32, "band_gap_eV": 0.0, "states_at_fermi_level_per_eV_per_atom": 0.44, "unenhanced_sommerfeld_coefficient_mJ_per_K2_per_mol_of_atoms": 1.04, "density_g_per_cm3": 6.79, "volume_Å3_per_atom": 14.16, "magnetic_order": "antiferromagnetic", "kind_of_order_is_decided_in_this_method": true, "net_moment_μB_per_formula_unit": 0.0, "dimensions_of_bonding": 3, "is_polar": false, "nearest_neighbours_Å": {"Cr–Mn": 2.52, "Mn–Ga": 2.62}, "neighbours": {"Cr1": "6 Mn at 2.64 Å, 2 Cr at 2.76 Å and 6 Ga at 3.04 Å", "Cr2": "1 Mn at 2.52 Å, 4 Cr (3 at 2.57 and 1 at 2.76 Å) and 6 Ga (3 at 2.68 and 3 at 2.99 Å)", "Mn": "4 Cr (1 at 2.52 and 3 at 2.64 Å), 4 Ga (3 at 2.62 and 1 at 2.65 Å) and 3 Mn at 3.07 Å", "Ga": "4 Mn (3 at 2.62 and 1 at 2.65 Å), 9 Cr (3 at 2.68, 3 at 2.99 and 3 at 3.04 Å) and 1 Ga at 2.68 Å"}, "lowest_mixture_of_other_formulas": [{"formula": "MnGa", "space_group": "P4/mmm", "share_of_atoms": 0.571, "formation_energy_eV_per_atom": -0.236, "structure_is_from": "the Materials Project"}, {"formula": "Cr", "share_of_atoms": 0.429}], "energy_above_that_mixture_meV_per_atom": 44}, "structure": {"cell": {"a": 4.302, "c": 18.549}, "sites": [["Cr", "3a", 0, 0, 0], ["Cr", "6c", 0, 0, 0.149], ["Mn", "6c", 0, 0, 0.2847], ["Ga", "6c", 0, 0, 0.4277]], "relaxed_in": "r²SCAN", "before_relaxation": {"source": "a calculated one from the Alexandria database", "space_group": "R-3m", "cell": {"a": 4.085, "c": 17.579}, "sites": [["Cr", "3a", 0, 0, 0], ["Cr", "6c", 0, 0, 0.1526], ["Mn", "6c", 0, 0, 0.284], ["Ga", "6c", 0, 0, 0.4247]]}}, "notes_on_the_results": {"notes": ["The formation energy is relative to antiferromagnetic bcc Cr, antiferromagnetic δ-Mn (lower in r²SCAN than its usual form) and α-Ga."]}, "run_times": {"relaxation_and_ground_state": ["The learned potential PET-OMat, first guess at the structure, which DFT may not use (7 atoms): 9 s on 4 vCPUs (AMD EPYC).", "r²SCAN single point (7 atoms, 108 k-points, spin-polarised): 87 s on 4 vCPUs (Intel Xeon).", "r²SCAN relaxation, 9 runs (spin-polarised): from 13 s (7 atoms, 392 k-points, 7 steps) to 45 s (14 atoms, 210 k-points, 13 steps) on 16 vCPUs (AMD EPYC), summing to 2.9 min.", "r²SCAN single point, 24 runs (7 atoms, spin-polarised): from 7 s to 34 s (both of those: 500 k-points, light settings) on 4 vCPUs, summing to 5.8 min.", "r²SCAN single point, 15 runs (spin-polarised): from 8 s (14 atoms, 250 k-points, light settings) to 25 s (14 atoms, 392 k-points, light settings) on 16 vCPUs, summing to 3.2 min.", "r²SCAN single point with band energies (14 atoms, 578 k-points, bands at 148 k-points, spin-polarised): 25 s on 16 vCPUs (AMD EPYC).", "Together these used 2.2 vCPU-hours."]}}